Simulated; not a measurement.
{"material": "amorphous Hf₆₆Sc₂₂Si₁₂ oxynitride with 22% N", "family": "amorphous high-κ oxides", "design": {"base": "Hf", "second": "Si", "second_percent": 12, "third": "Sc", "third_percent": 22, "fourth": null, "fourth_percent": 0, "nitrogen": 22}, "nominal_atomic_percent": {"Hf": 24.42, "N": 13.86, "O": 49.14, "Sc": 8.14, "Si": 4.44}, "method": "One cell of this glass, which learned potentials quenched from the melt and DFT then relaxed. One cell's values scatter about the glass's. Springs kept the hot anions from pairing. So fast a quench leaves more disorder than a real glass has, and the composition may really crystallise or unmix. VASP then calculated the cells in r²SCAN+rVV10 at one k-point, without spin. A cell counts as relaxed if no force is over 0.15 eV/Å. A learned potential proposes how the ions follow a strain or a field, and directions in which it slides are pinned. That can leave one cell's modulus a fifth too high. The moduli are Voigt's averages, an upper bound. Neighbours are counted within 1.32 times the cation's usual distance to its three nearest anions, and their means are over the cations. The mean bond length averages each kind of bond's median. The formation energy is from the elements' crystals and molecules, whose runs had their own cutoff and k-meshes, with no correction. The electrons' responses are plain r²SCAN's. The spectrum is of independent electrons on a finer mesh, with the empty bands raised by HSE06's shift. Tauc's line is fitted where α is 30,000 to 200,000 per cm, and no gap is given where it ends well below the cells' lowest transitions. The index is at 633 nm, from ε∞ in a finite field, with that spectrum's dispersion.", "check_against_measurements": {"summary": "Against measurements on dense films and bulk glasses of oxides and oxynitrides, this method's mean error, and its root-mean-square error in a change, were: density 1% low and 5% (45 cases); Young's modulus 18% low and 21% (29 cases); index 1% high and 3% (34 cases); dielectric constant κ 3% low and 37% (76 cases); Tauc gap 13% low and 23% (31 cases, and 1 with no value). Over amorphous materials of all sorts, they were 1% high and 2% for 50 bond lengths, and 1% high and 13% for 53 coordination numbers. No formation energy or thermal conductivity was compared.", "properties": {"density": {"bar": "met", "least_change_taken_as_resolved": "12%"}, "Young's modulus": {"bar": "missed, with an error in a change of 21% (23% among films), against a bar of 11% and 64% for predicting no change", "least_change_taken_as_resolved": "26%"}, "refractive index": {"bar": "missed, with an error in a change of 4.1% among films, against a bar of 3.5% and 19% for predicting no change", "least_change_taken_as_resolved": "7%"}, "dielectric constant κ": {"bar": "missed, with an error in a change of 37% (45% among films), against a bar of 15% and 90% for predicting no change", "least_change_taken_as_resolved": "57%"}, "Tauc gap": {"bar": "missed, with an error in a change of 23%, against a bar of 9% and 39% for predicting no change", "least_change_taken_as_resolved": "26%"}, "mean bond length": {"bar": "missed, with an error in a change of 2.7% among films, against a bar of 2% and 22% for predicting no change", "least_change_taken_as_resolved": "4%"}, "mean coordination number": {"bar": "missed, with an error in a change of 13% (15% among films), against a bar of 10% and 69% for predicting no change", "least_change_taken_as_resolved": "17%"}}}, "atoms_in_the_cell": {"Hf": 25, "N": 14, "O": 49, "Sc": 8, "Si": 4}, "density_g_per_cm3": 7.685, "youngs_modulus_gpa": 150.817, "mean_coordination": 5.703, "mean_bond_length_angstrom": 2.088, "formation_energy_ev_per_atom": -3.153, "static_dielectric_constant": 18.477, "refractive_index": 2.177, "tauc_gap_ev": 4.017, "bulk_modulus_gpa": 131.987, "shear_modulus_gpa": 57.583, "electronic_dielectric_constant": 4.545, "hse06_gap_between_levels_at_gamma_ev": 4.347, "failures": [], "structure_from_the_learned_potential": {"cubic_cell_side_angstrom": 10.863, "positions_angstrom": {"Hf": [[7.907, 1.903, 9.946], [6.057, 7.677, 0.118], [5.67, 3.965, 0.991], [1.215, 8.421, 8.27], [4.752, 10.448, 5.107], [0.404, 2.87, 2.461], [8.695, 0.636, 2.607], [10.663, 1.984, 8.068], [4.462, 8.446, 2.71], [8.282, 0.731, 5.801], [9.173, 3.706, 4.926], [3.403, 9.273, 10.485], [9.338, 7.149, 9.648], [2.555, 5.621, 1.024], [6.256, 2.644, 4.12], [0.335, 4.469, 9.753], [5.406, 0.657, 0.566], [7.664, 8.313, 3.354], [8.901, 9.881, 10.804], [6.276, 9.547, 8.402], [1.032, 8.226, 1.299], [3.105, 6.777, 5.234], [0.072, 9.281, 4.775], [0.602, 5.755, 6.659], [8.366, 5.099, 1.446]], "N": [[3.685, 4.062, 1.628], [4.827, 8.068, 9.287], [9.482, 5.421, 10.634], [5.015, 2.628, 10.4], [3.224, 7.62, 1.224], [7.618, 8.562, 10.013], [8.182, 2.011, 3.971], [7.905, 9.627, 7.085], [5.116, 9.51, 0.851], [6.616, 5.653, 0.15], [2.357, 1.832, 2.385], [10.585, 8.473, 6.732], [9.776, 5.556, 5.54], [5.319, 1.967, 2.271]], "O": [[10.31, 1.303, 1.807], [6.177, 9.624, 3.828], [4.115, 2.48, 7.839], [7.089, 4.115, 5.296], [6.43, 0.332, 9.483], [4.858, 10.171, 7.125], [0.369, 4.046, 7.715], [1.282, 10.706, 4.017], [4.103, 3.215, 4.254], [10.101, 8.307, 0.381], [2.428, 9.948, 8.517], [9.28, 10.549, 4.404], [6.271, 1.061, 5.472], [10.075, 0.202, 7.018], [0.429, 2.979, 4.478], [9.189, 2.424, 6.498], [3.745, 8.655, 4.822], [1.109, 7.174, 4.92], [10.078, 9.199, 9.02], [4.163, 6.392, 3.606], [1.646, 8.159, 10.179], [7.613, 0.668, 0.804], [2.376, 7.07, 7.325], [9.437, 0.681, 9.622], [0.142, 6.462, 8.644], [8.519, 9.575, 1.979], [3.776, 10.474, 3.111], [9.27, 8.027, 4.582], [0.911, 6.265, 1.964], [1.055, 3.88, 0.862], [3.398, 0.956, 5.549], [8.71, 6.744, 2.454], [2.17, 4.857, 5.739], [2.337, 5.227, 9.945], [1.485, 1.702, 7.02], [5.301, 4.774, 8.708], [9.324, 3.247, 9.209], [0.141, 8.513, 2.996], [1.844, 10.109, 1.42], [6.845, 2.888, 8.472], [6.592, 4.433, 2.811], [8.142, 6.37, 8.161], [4.711, 6.156, 6.317], [6.986, 7.119, 4.964], [6.18, 7.48, 2.221], [1.101, 2.434, 9.636], [3.514, 0.516, 10.566], [9.72, 4.283, 2.863], [7.7, 3.279, 0.528]], "Sc": [[4.149, 6.327, 8.235], [10.431, 6.504, 3.588], [2.235, 2.793, 5.504], [2.719, 2.452, 10.84], [3.212, 0.724, 7.545], [5.844, 5.637, 4.581], [8.531, 7.117, 6.216], [7.55, 4.781, 9.222]], "Si": [[3.806, 2.727, 2.701], [5.221, 3.131, 8.783], [2.267, 0.117, 2.763], [9.55, 9.597, 7.503]]}}, "structure_relaxed_by_dft": {"cubic_cell_side_angstrom": 10.852, "positions_angstrom": {"Hf": [[7.906, 1.907, 9.921], [6.048, 7.67, 0.12], [5.669, 3.975, 0.984], [1.206, 8.415, 8.283], [4.751, 10.446, 5.097], [0.416, 2.885, 2.452], [8.685, 0.645, 2.598], [10.646, 1.962, 8.054], [4.456, 8.428, 2.734], [8.281, 0.721, 5.791], [9.197, 3.698, 4.935], [3.379, 9.28, 10.482], [9.332, 7.133, 9.665], [2.55, 5.609, 1.005], [6.262, 2.65, 4.127], [0.32, 4.456, 9.722], [5.403, 0.652, 0.563], [7.665, 8.314, 3.344], [8.9, 9.872, 10.789], [6.263, 9.524, 8.396], [1.032, 8.208, 1.312], [3.094, 6.773, 5.244], [0.067, 9.255, 4.773], [0.597, 5.763, 6.666], [8.363, 5.084, 1.47]], "N": [[3.678, 4.058, 1.626], [4.81, 8.05, 9.277], [9.488, 5.399, 10.641], [5.018, 2.626, 10.379], [3.206, 7.625, 1.238], [7.608, 8.556, 9.999], [8.196, 2.019, 3.978], [7.893, 9.579, 7.073], [5.097, 9.499, 0.848], [6.613, 5.652, 0.144], [2.354, 1.835, 2.393], [10.571, 8.426, 6.736], [9.765, 5.564, 5.529], [5.32, 1.973, 2.267]], "O": [[10.287, 1.346, 1.783], [6.175, 9.63, 3.813], [4.095, 2.495, 7.822], [7.094, 4.12, 5.288], [6.422, 0.327, 9.464], [4.849, 10.164, 7.116], [0.371, 4.032, 7.68], [1.256, 10.707, 4.011], [4.106, 3.226, 4.256], [10.082, 8.285, 0.393], [2.422, 9.941, 8.51], [9.242, 10.52, 4.38], [6.274, 1.058, 5.464], [10.066, 0.173, 6.995], [0.435, 2.98, 4.475], [9.188, 2.407, 6.501], [3.749, 8.648, 4.837], [1.1, 7.185, 4.905], [10.067, 9.179, 9.021], [4.156, 6.392, 3.608], [1.639, 8.138, 10.179], [7.611, 0.677, 0.787], [2.357, 7.063, 7.317], [9.436, 0.686, 9.58], [0.15, 6.436, 8.667], [8.517, 9.571, 1.968], [3.765, 10.464, 3.122], [9.255, 8.015, 4.584], [0.917, 6.251, 1.977], [1.069, 3.899, 0.84], [3.4, 0.973, 5.54], [8.704, 6.75, 2.442], [2.16, 4.863, 5.727], [2.4, 5.212, 9.893], [1.483, 1.682, 7.014], [5.32, 4.766, 8.704], [9.333, 3.252, 9.198], [0.116, 8.512, 2.987], [1.835, 10.1, 1.423], [6.844, 2.863, 8.439], [6.606, 4.429, 2.799], [8.136, 6.368, 8.16], [4.69, 6.13, 6.327], [6.961, 7.122, 4.951], [6.173, 7.481, 2.217], [1.111, 2.428, 9.615], [3.503, 0.525, 10.554], [9.718, 4.286, 2.871], [7.687, 3.295, 0.5]], "Sc": [[4.09, 6.287, 8.265], [10.411, 6.497, 3.587], [2.241, 2.795, 5.52], [2.732, 2.459, 10.803], [3.215, 0.716, 7.538], [5.828, 5.627, 4.597], [8.494, 7.116, 6.215], [7.539, 4.772, 9.197]], "Si": [[3.807, 2.725, 2.704], [5.222, 3.122, 8.762], [2.257, 0.124, 2.765], [9.54, 9.56, 7.493]]}}, "run_times": ["melt and quench on the learned potential PET-MAD-S 1.6 (with VASP's single points, to correct its pressure), 6 runs (100 atoms): 5,963 to 9,784 s each on 4 vCPUs (AMD EPYC).", "r²SCAN+rVV10 relaxation in VASP, 6 runs (100 atoms): 321 to 1,356 s each on 16 vCPUs (AMD EPYC, Intel Xeon).", "r²SCAN response to a field in VASP, 4 runs (100 atoms): 1,177 to 2,748 s each on 16 vCPUs (AMD EPYC, Intel Xeon).", "r²SCAN+rVV10 force constants in VASP, 4 runs (100 atoms): 769 to 1,359 s each on 16 vCPUs (AMD EPYC).", "r²SCAN+rVV10 elastic constants in VASP, 6 runs (100 atoms): 813 to 1,698 s each on 16 vCPUs (AMD EPYC, Intel Xeon).", "HSE06 levels in VASP, 4 runs (100 atoms): 149 to 350 s each on 16 vCPUs (AMD EPYC, Intel Xeon).", "r²SCAN optical spectrum in VASP, 4 runs (100 atoms): 512 to 1,264 s each on 16 vCPUs (AMD EPYC)."]}